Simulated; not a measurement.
{"formula": "Na2NiSnF8", "space_group": "Cmmm", "property": "effective masses", "method": {"name": "r²SCAN+U without spin–orbit coupling or phonons, as the bare bands' conductivity masses, averaged over each edge's carriers at 300 K", "program": "The DFT code and BoltzTraP2 26.3.1"}, "notes": ["A carrier's mass is the harmonic mean over directions.", "The distance to the next band is the least at one k-point, among the states within 0.1 eV of the edge.", "The masses are averaged over magnetic domains.", "The moments are held in their order, which a real crystal may have lost at 300 K. Another order, even of nearly the same energy, can halve or double a heavy mass.", "Values are capped at 50 mₑ. A heavier mass is only rough, and the interpolation's noise can make it far too light.", "These masses can depend strongly on the U, and with the same U two codes differed by a quarter in one of our tests. Real carriers in such a crystal may hop as small polarons, which are left out.", "The remaining notes are on the crystal's structure and ground state.", "In our tests on five chlorides and bromides, the gap in r²SCAN with a U was up to 1.5 eV too narrow. We have tested no fluoride, whose gap may be several eV too narrow.", "r²SCAN+U can choose the wrong magnetic order, or give one to a crystal that really has none."], "caution": "Some of these results are doubtful; see the notes after them.", "values": {"electron_mass_mₑ": 0.82, "electron_masses_by_direction_mₑ": {"along c": 0.74, "along a": 0.84, "along b": 0.91}, "electron_density_of_states_mass_mₑ": 0.8, "effective_density_of_conduction_states_at_300_K_per_cm3": 1.8e+19, "distance_to_the_next_conduction_band_of_its_spin_eV": 0.44, "hole_mass_mₑ": "over 50", "hole_masses_by_direction_mₑ": {"along b": "over 50", "along a": "over 50", "along c": "over 50"}, "hole_density_of_states_mass_mₑ": 26, "effective_density_of_valence_states_at_300_K_per_cm3": 3.3e+21, "distance_to_the_next_valence_band_of_its_spin_eV": 0.12}, "structure": {"cell": {"a": 6.903, "b": 7.251, "c": 6.454}, "sites": [["Na", "4k", 0, 0, 0.2358], ["Ni", "2b", 0.5, 0, 0], ["Sn", "2c", 0.5, 0, 0.5], ["F", "4g", 0.2269, 0, 0], ["F", "4h", 0.2165, 0, 0.5], ["F", "8n", 0, 0.3203, 0.2665]], "relaxed_in": "r²SCAN+U (U = 2.4 eV on Ni)", "starting_structure": "a calculated one from the Alexandria database"}, "ground_state": {"method": "r²SCAN+U", "program": "dft", "energy_above_hull_meV_per_atom": 75, "magnetic_order": "antiferromagnetic", "kind_of_order_is_decided_in_this_method": false}, "notes_on_the_results": {"notes": ["Holes: 91 mₑ along b, 99 along a and 37000 along c, with a harmonic mean of 140. Their density-of-states mass, with all bands and valleys, is 25.7 mₑ. At the edge's own wavevector, the next band of its spin lies 0.18 eV lower. Among the states within 0.1 eV of the edge, that vertical distance falls to about 0.12 eV.", "The magnetic cell is twice as large as the crystal's primitive cell. That folds the bands, so the next band can be the same one, brought from another wavevector.", "The remaining notes are on the crystal's structure and ground state.", "The magnetic order is undecided, since the lowest states are too close to rank with confidence.", "The gap depends on the order: in r²SCAN+U and on the same k-points, another state, with a net moment of 2.0 μB per formula unit, has a gap that is 0.11 eV narrower."], "on_the_method": {"known_error": "We have no test on magnets or on bands as narrow as its holes', whose masses depend strongly on the functional and the U, and whose real carriers often hop as small polarons."}}, "run_times": {"this_property": ["r²SCAN+U single point with band energies, 5 runs (24 atoms, 128 k-points, spin-polarised): from 18 s (bands at 130 k-points) to 1.7 min (bands at 320 k-points) on 16 vCPUs, summing to 4.7 min.", "BoltzTraP2, band interpolation and Boltzmann transport (24 atoms, 10 bands, 278 irreducible k-points): 5 s on 4 vCPUs (AMD EPYC).", "Together these used 75 vCPU-minutes."]}}